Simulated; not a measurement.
{"formula": "Cs2CoBr2F2", "space_group": "C2/m", "property": "band gap", "method": {"name": "HSE06, without phonons or spin–orbit coupling", "program": "dft", "known_error": "In our tests on 44 magnetic insulators of 3d metals, HSE06 missed the measured gap, mostly an edge of absorption, by 0.7 eV on average, and was usually too wide."}, "notes": ["HSE06's band edges were sought on its k-mesh, at points where the ground state's bands lie at or near their edges, and where its own levels pointed to a narrower gap. So a place that symmetry doesn't fix is usually taken from those bands, and is only rough.", "Excitations within a partly filled d shell can absorb light far below this gap.", "Coordinates of k are in the reciprocal axes of the conventional cell.", "The remaining notes are on the crystal's structure and ground state.", "r²SCAN+U+rVV10 can choose the wrong magnetic order, or give one to a crystal that really has none."], "caution": "The crystal's structure or ground state is in some doubt; see the notes after the results.", "structure": {"cell": {"a": 13.491, "b": 4.124, "c": 7.806, "beta": 119.9}, "sites": [["Cs", "4i", 0.1826, 0, 0.7145], ["Co", "2a", 0, 0, 0], ["Br", "4i", 0.4606, 0, 0.7399], ["F", "4i", 0.1567, 0, 0.0647]], "relaxed_in": "r²SCAN+U+rVV10 (U = 2.3 eV on Co)", "starting_structure": "a calculated one from the Alexandria database"}, "values": {"band_gap_eV": 4.72, "gap_type": "direct", "valence_top_at": "near k = (0, 0.47, 0)", "conduction_bottom_at": "near k = (0, 0.47, 0)", "least_direct_gap_eV": 4.72, "sizes_of_the_largest_moments_within_atomic_spheres_μB": {"Co": 2.53}}, "ground_state": {"method": "r²SCAN+U+rVV10", "program": "dft", "energy_above_hull_meV_per_atom": 72, "band_gap_eV": 3.55, "magnetic_order": "ferromagnetic", "kind_of_order_is_decided_in_this_method": false}, "notes_on_the_results": {"notes": ["Both edges belong to the minority spin.", "The conduction bands are as low at the zone-boundary point k = (0.5, 0.5, 0), to within 0.01 eV.", "The remaining notes are on the crystal's structure and ground state.", "The magnetic order is undecided, since the lowest states are too close to rank with confidence."]}, "run_times": {"this_property": ["HSE06 single point with band energies (7 atoms, 36 k-points, bands at 7 k-points, spin-polarised): 34 s on 16 vCPUs (Intel Xeon)."]}}